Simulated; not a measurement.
{"formula": "BaCoWO6", "space_group": "C2", "property": "Bader charges", "method": {"name": "r²SCAN+U (U = 2.3 eV on Co and 3 eV on W), with Bader's analysis of the density", "program": "our DFT code", "known_error": "In our tests on over 100 crystals, our DFT code's and VASP's mean charges of an element differed by 0.01 e in the median, and by about 0.3 e at most, in perchlorates, where our DFT code's match a calculation with all the electrons."}, "notes": ["A Bader charge is not an oxidation state: in a salt it's usually smaller, and in an alloy it also counts how the atoms share the space.", "Our own script averages the atoms' charges, and gives any maximum of the density on a bond between two like atoms of a non-metal or metalloid to those atoms.", "The values leave out spin–orbit coupling.", "The remaining notes are on the crystal's structure and ground state.", "The crystal's structure is within 0.1 Å of space group P312.", "In our tests on oxides, the gap in r²SCAN with a U missed measured ones by 0.5 eV on average, and was about as often too wide as too narrow.", "r²SCAN+U can choose the wrong magnetic order, or give one to a crystal that really has none.", "With a U, an order of the d orbitals can distort a crystal far more than it really does."], "caution": "The crystal's structure or ground state is in some doubt; see the notes after the results.", "structure": {"cell": {"a": 5.112, "b": 8.775, "c": 5.726, "beta": 90.57}, "sites": [["Ba", "2a", 0, 0, 0], ["Co", "2b", 0, 0.6695, 0.5], ["W", "2b", 0, 0.3329, 0.5], ["O", "4c", 0.1028, 0.5031, 0.6887], ["O", "4c", 0.193, 0.8013, 0.6874], ["O", "4c", 0.2008, 0.1967, 0.6892]], "relaxed_in": "r²SCAN+U (U = 2.3 eV on Co and 3 eV on W)", "starting_structure": "a calculated one from the Alexandria database"}, "values": {"mean_charges_e": {"Ba": 1.72, "Co": 1.7, "W": 3.18, "O": -1.1}, "mean_basin_volumes_Å3": {"Ba": 25.4, "Co": 6.8, "W": 8.7, "O": 14.6}}, "ground_state": {"method": "r²SCAN+U", "program": "our DFT code", "energy_above_hull_meV_per_atom": 121, "magnetic_order": "antiferromagnetic"}, "notes_on_the_results": {"notes": ["The remaining notes are on the crystal's structure and ground state.", "The crystal's relaxation began in space group P312 with 9 atoms in the primitive cell, and didn't keep that symmetry."]}, "run_times": {"this_property": ["Our DFT code, r²SCAN+U single point with Bader charges (18 atoms, 180 k-points, spin-polarised): 67 s on 16 vCPUs (AMD EPYC)."]}}